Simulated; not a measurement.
{"formula": "Tl3Pu2O7", "space_group": "Cmmm", "property": "relaxed structure and formation energy", "method": {"name": "r²SCAN+rVV10", "program": "dft", "known_error": "On compounds of Pa to Cm in our tests, with or without rVV10, it missed over 50 measured formation enthalpies by 0.07 to 0.08 eV per atom and 147 volumes by 2.2% on average."}, "notes": ["A learned potential took the relaxation's first steps, and DFT finished it. No distortion of lower symmetry was looked for, except any that an order of spins or orbitals brings, so the crystal may be unstable against one.", "The values with spin–orbit coupling rest on a further run, with no atom moved and the spins started along c. All the others leave it out. With Pa to Cm we haven't tested the coupling's effect on the formation energy against measurement, and it can differ much between functionals and between programs.", "The hull is built from a list of measured and predicted phases of these elements, in the same method. Most of those were relaxed by a learned potential and then loosely by DFT, which in a few left the potential's cell as it was.", "In our tests the cohesive energies of Th to Cm missed by up to 1 eV per atom.", "Without spin–orbit coupling, which lowers free atoms of Tl, Pb, Bi and Po, the cohesive energy is too high.", "The density takes Pu's mass number as 244.", "The states at the Fermi level are averaged over about 0.1 eV.", "A label such as Tl1 counts that element's sites, in the structure's order.", "Our list of phases has no other structure of this formula, so none was compared.", "A partly filled 5f shell has several states in r²SCAN, and a calculation can end in one that is up to 0.1 eV per atom above the lowest, with another gap and another ranking of the magnetic orders.", "The moments on plutonium are the spins alone, without the orbital moment, which opposes the spin and is usually as large or larger. The real moments on plutonium, and their order, may be quite different, or they may vanish.", "Plutonium has no stable isotope, so this crystal is radioactive.", "r²SCAN+rVV10 can give a metal moments that are too large, or that the real one lacks, and can choose the wrong order."], "values": {"formation_energy_eV_per_atom": -2.056, "energy_above_hull_meV_per_atom": 156, "cohesive_energy_eV_per_atom": 4.92, "band_gap_eV": 0.0, "states_at_fermi_level_per_eV_per_atom": 0.3, "unenhanced_sommerfeld_coefficient_mJ_per_K2_per_mol_of_atoms": 0.7, "density_g_per_cm3": 10.03, "volume_Å3_per_atom": 16.74, "magnetic_order": "antiferromagnetic", "kind_of_order_is_decided_in_this_method": true, "net_moment_μB_per_formula_unit": 0.0, "formation_energy_with_spin_orbit_eV_per_atom": -2.083, "band_gap_with_spin_orbit_eV": 0.0, "states_at_fermi_level_with_spin_orbit_per_eV_per_atom": 0.29, "dimensions_of_bonding": 3, "is_polar": false, "nearest_neighbours_Å": {"Pu–O": 1.88, "Tl–O": 2.91}, "neighbours": {"Tl1": "12 O (4 at 3.01, 4 at 3.02 and 4 at 3.06 Å) [TlO₁₂ cuboctahedron]", "Tl2": "10 O (4 at 2.91, 4 at 3.06 and 2 at 3.45 Å) and 2 Tl at 3.41 Å", "Pu": "6 O at 1.88 to 2.17 Å [PuO₆ octahedron, uneven bonds]", "O1, O2 and O3": "2 Pu at 2.10 to 2.17 Å (180° apart) and 4 Tl at 2.91 to 3.06 Å", "O4": "1 Pu at 1.88 Å and 6 Tl (4 at 3.06 and 2 at 3.45 Å)"}, "shortest_distances_of_other_pairs_Å": {"Tl–Pu": 3.63}, "lowest_mixture_of_other_formulas": [{"formula": "PuO2", "space_group": "Fm-3m", "share_of_atoms": 0.5, "formation_energy_eV_per_atom": -3.627, "structure_is_from": "the Materials Project"}, {"formula": "Tl4O3", "space_group": "P2_1/m", "share_of_atoms": 0.292, "formation_energy_eV_per_atom": -0.764, "structure_is_from": "the Materials Project"}, {"formula": "Tl2O3", "space_group": "Ia-3", "share_of_atoms": 0.208, "formation_energy_eV_per_atom": -0.844, "structure_is_from": "the Materials Project"}], "energy_above_that_mixture_meV_per_atom": 156}, "structure": {"cell": {"a": 4.342, "b": 21.432, "c": 4.316}, "sites": [["Tl", "2a", 0, 0, 0], ["Tl", "4i", 0, 0.1885, 0], ["Pu", "4j", 0, 0.4022, 0.5], ["O", "2c", 0.5, 0, 0.5], ["O", "4i", 0, 0.402, 0], ["O", "4j", 0, 0.0977, 0.5], ["O", "4j", 0, 0.3144, 0.5]], "relaxed_in": "r²SCAN+rVV10", "before_relaxation": {"source": "a calculated one from the Alexandria database", "space_group": "Cmmm", "cell": {"a": 4.329, "b": 23.667, "c": 4.319}, "sites": [["Tl", "2a", 0, 0, 0], ["Tl", "4i", 0, 0.1806, 0], ["Pu", "4j", 0, 0.4097, 0.5], ["O", "2c", 0.5, 0, 0.5], ["O", "4i", 0, 0.4094, 0], ["O", "4j", 0, 0.0906, 0.5], ["O", "4j", 0, 0.3282, 0.5]]}}, "notes_on_the_results": {"notes": ["Through its 12 O, Tl1 shares faces with 6 Tl and 8 Pu, and corners with 12 Tl. Through its 10 O, Tl2 shares faces with 7 Tl and 4 Pu, edges with 4 Tl, and corners with 8 Tl and 2 Pu. Through its 6 O, Pu shares faces with 8 Tl, and corners with 2 Tl and 5 Pu (Pu–O–Pu 180°).", "The crystal's strongest bonds, judged by their lengths, formed layers before its relaxation, and now form a three-dimensional network. A bond that joins them, Tl–Tl, has shortened from 3.93 to 3.41 Å.", "The formation energy is relative to hcp Tl, distorted δ-Pu (not its usual form, antiferromagnetic in r²SCAN+rVV10, unlike the real metal) and O₂ molecules.", "Its electrons could fill whole bands, but these overlap the next by at least 1.31 eV. r²SCAN puts the filled 5f levels of plutonium too high and the empty ones too low, which can close a gap. Such salts are usually insulators, so the real crystal may well have a gap."]}, "run_times": {"relaxation_and_ground_state": ["The learned potential PET-OMat, first guess at the structure, which DFT may not use (12 atoms): 6 s on 4 vCPUs (AMD EPYC).", "r²SCAN+rVV10 single point, 8 runs (12 atoms): from 31 s (100 k-points, light settings) to 2.5 min (100 k-points, spin-polarised, light settings) on 4 vCPUs (Intel Xeon), summing to 10 min.", "r²SCAN+rVV10 single point, 38 runs (spin-polarised): from 13 s to 99 s (both of those: 24 atoms, 50 k-points, light settings) on 16 vCPUs, summing to 26 min.", "r²SCAN+rVV10 relaxation, 6 runs (12 atoms, spin-polarised): from 85 s (243 k-points, 2 steps) to 6.5 min (243 k-points, 12 steps) on 16 vCPUs (Intel Xeon), summing to 19 min.", "r²SCAN+rVV10 single point with band energies (12 atoms, 480 k-points, bands at 214 k-points, spin-polarised): 2.7 min on 16 vCPUs (Intel Xeon).", "r²SCAN+rVV10 single point with density of states (12 atoms, 100 k-points, 800-point k-mesh for the density of states, spin-polarised): 64 s on 16 vCPUs (Intel Xeon).", "r²SCAN+rVV10+SOC single point with density of states (12 atoms, 100 k-points, 800-point k-mesh for the density of states): 5.6 min on 16 vCPUs (Intel Xeon).", "Together these used 15 vCPU-hours."]}}